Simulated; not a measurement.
{"title": "The residual resistivity of Al4Ca (space group I4/mmm) with a long-range order of 0.00", "composition, at.%": {"Ca": 20.0, "Al": 80.0}, "the perfect crystal": "Al4Ca (space group I4/mmm), I4/mmm (139)", "series": ["The residual resistivity of Al4Ca (space group I4/mmm) as it loses its order", "The residual resistivity of aluminides with a long-range order of about 0"], "method": "The Kubo–Greenwood formula, summed by our own script on the levels and velocities of plane-wave PAW DFT in VASP 6.6.1, in r²SCAN, PBEsol and LDA, all on structures that PBEsol relaxed at 400 eV on 2×2×2 k-points. Each method has one self-consistent run on each cell, on 8 other inequivalent k-points, at 400 eV, with a Gaussian smearing of 0.1 eV and the PBE PAW datasets Al and Ca_sv. The runs have no spin, and no moments were tried. A periodic cell conducts perfectly by itself, so each one's conductivity, as a mean over directions, was summed with an added scattering rate η of 0.1 to 0.5 eV (a Lorentzian's half width), and fitted to 1/(ρ + aη) + cη. The result is the cells' mean ρ, and the extrapolation is our own. The atoms are at rest, so it leaves out phonons, as well as grain boundaries, surfaces, spin–orbit coupling and localisation beyond the cell.", "structures found by": "Three supercells of different shapes each had 40 Ca and 160 Al sites. In each, 32 random atoms of each element swapped places. The long-range order is 1 less the shares of each element's sites that hold the other, so that 0 is random. Each cell was shaken and relaxed on the learned potential PET-MAD, and PBEsol then relaxed its atoms and its cell. The disorder is frozen in, and wasn't annealed. We didn't calculate whether the crystal would hold so much, or would hold it in this form, so a real film may instead have other defects, clusters or a second phase.", "our tests": "We compared about 680 of our results with about 3 defects for each 100 sites, in PBEsol, with the dilute limit by another method and program, which they needn't match exactly. In hosts with ample carriers, about 530 defects with no spin gave a median of 0.99 times that limit, with four fifths between 0.78 and 1.22 times, and all between 0.3 and 2.5. Another 70 weak scatterers, whose limit is under 5 µΩ·cm, gave 0.8 to 2.3 times, and 34 that were run with spin 0.2 to 1.9. In semimetals and other hosts with few carriers, 46 gave 0.1 to 3.3 times. That leaves out the cases that we call unresolved and ten whose guests lay in another place, and no larger amount was compared. The functionals share these errors, so their spread is no bound on them.", "lab check": "This method narrowly passed its lab check on crystals. r²SCAN (or PBEsol, for three with moments) was off by a factor of 1.32 on average, where our limit for passing is 1.35, against the measured residual resistivities of 21 crystals with 2 to 26% of vacancies or solutes. It gave 0.6 to 1.3 times the measured value, but 3.5 times for one nitride whose perfect crystal is unstable. It put in the right order all ten pairs that differ only in amount, and whose measured values differ by over 20%. None had interstitials or exchanged atoms, and none was of NiAl, TiN, Ru, Mo, Rh or Ir.", "doubts": ["Some of these results are doubtful; see the notes after them."], "results": {"r²SCAN": {"the residual resistivity, in µΩ·cm": 92.1, "the same from each cell alone, µΩ·cm": [97.1, 85.0, 94.0], "the same from η of 0.2 to 0.6 eV, µΩ·cm": 92.1, "states at the Fermi level, per eV and atom": 0.4, "the perfect crystal's states there": 0.3, "energy over the perfect crystal, eV per atom": 0.138}, "PBEsol": {"the residual resistivity, in µΩ·cm": 82.7, "the same from each cell alone, µΩ·cm": [87.1, 76.2, 84.9], "the same from η of 0.2 to 0.6 eV, µΩ·cm": 82.9, "states at the Fermi level, per eV and atom": 0.44, "the perfect crystal's states there": 0.36, "energy over the perfect crystal, eV per atom": 0.097}, "LDA": {"the residual resistivity, in µΩ·cm": 82.7, "the same from each cell alone, µΩ·cm": [87.0, 75.9, 85.3], "the same from η of 0.2 to 0.6 eV, µΩ·cm": 83.0, "states at the Fermi level, per eV and atom": 0.45, "the perfect crystal's states there": 0.35, "energy over the perfect crystal, eV per atom": 0.099}}, "the methods' range, as % of their mean": 11, "each element's rough share of the states at the Fermi level within the atoms' spheres, in r²SCAN, %": {"Ca": 30, "Al": 70}, "the relaxed cells, in PBEsol": {"density, g/cm³": 2.4, "the perfect crystal's density, g/cm³": 2.37, "swelling over the perfect crystal with as many sites, % by volume (unsure by 0.5 points or more)": -1.2, "the largest principal strain of any cell against the perfect crystal, at equal volumes, % (unsure by up to 2 points)": 29.9, "rms move of the atoms from their sites, Å": 1.52, "shortest and typical distance from an atom of the first element to the nearest of the second, Å": {"Ca–Ca": [3.21, 3.63], "Ca–Al": [2.89, 3.06], "Al–Al": [2.54, 2.67]}}, "the first cell": {"vectors, Å": [[0.836, 6.853, -14.385], [0.017, -10.598, -14.658], [-16.229, -0.654, 0.794]], "atoms, Å": [["Al", -13.12, -5.94, -20.9], ["Al", -13.6, -4.37, -14.34], ["Al", -14.95, -6.56, -15.17], ["Al", -10.13, -8.95, -14.17], ["Al", -11.9, -5.66, -9.11], ["Al", -11.41, -1.06, -22.08], ["Al", -11.46, -1.51, -19.52], ["Al", -8.2, -1.17, -24.38], ["Al", -9.76, -4.6, -16.0], ["Al", -8.87, -6.56, -14.45], ["Al", -6.38, -7.64, -15.07], ["Al", -6.65, 0.28, -22.31], ["Al", -7.79, -2.18, -21.87], ["Al", -6.37, -7.34, -10.33], ["Al", -6.01, -4.27, -21.45], ["Al", -5.62, -4.81, -18.7], ["Al", -5.69, -5.11, -15.85], ["Al", -3.13, -4.8, -17.53], ["Al", -3.43, -9.93, -14.59], ["Al", -2.53, -4.71, -10.5], ["Al", -3.77, -6.93, -9.55], ["Al", -4.04, 0.26, -21.29], ["Al", -1.01, -3.78, -19.25], ["Al", -2.0, -4.81, -13.11], ["Al", -0.45, -5.95, -17.96], ["Al", -0.18, -6.6, -13.88], ["Al", 0.01, -5.55, -11.3], ["Al", -0.11, -0.05, -23.55], ["Al", 0.42, 0.58, -20.96], ["Al", -14.39, -7.67, -9.15], ["Al", -13.5, -1.69, -17.95], ["Al", -11.97, -3.16, -16.13], ["Al", -14.36, -3.54, -4.38], ["Al", -14.95, 2.37, -11.68], ["Al", -10.97, -4.54, -13.51], ["Al", -12.57, -3.13, -7.55], ["Al", -10.87, 2.81, -18.72], ["Al", -10.21, -3.71, -8.57], ["Al", -10.2, -3.16, -21.12], ["Al", -9.01, -1.84, -18.65], ["Al", -9.22, -2.04, -15.52], ["Al", -9.27, -2.33, -12.65], ["Al", -7.47, -3.41, -17.1], ["Al", -9.33, 2.51, -16.5], ["Al", -10.46, 2.68, -12.07], ["Al", -7.75, -4.09, -14.18], ["Al", -8.48, -2.19, -9.9], ["Al", -7.89, -3.87, -7.23], ["Al", -7.84, 2.85, -18.74], ["Al", -4.9, -1.93, -22.54], ["Al", -4.1, 0.24, -17.52], ["Al", -4.93, -2.53, -16.92], ["Al", -6.59, -2.9, -11.84], ["Al", -2.74, -1.91, -18.47], ["Al", -5.81, 1.38, -19.63], ["Al", -5.94, 0.99, -14.05], ["Al", -7.1, -0.28, -11.92], ["Al", -2.41, 2.34, -17.87], ["Al", -3.7, -3.71, -14.86], ["Al", -3.1, -2.67, -8.5], ["Al", -4.54, -3.82, -5.87], ["Al", -0.86, -1.67, -9.78], ["Al", -1.83, 0.5, -19.57], ["Al", -1.37, -0.16, -16.8], ["Al", -1.28, -0.76, -14.23], ["Al", 0.06, -1.39, -18.81], ["Al", -2.74, -5.24, -7.68], ["Al", -0.75, 3.61, -16.35], ["Al", -3.01, 3.51, -12.25], ["Al", -14.41, -1.59, -9.28], ["Al", -0.43, -4.21, -8.71], ["Al", -14.32, -4.55, -9.32], ["Al", -15.15, -2.85, -6.92], ["Al", -13.48, -1.3, -2.53], ["Al", -12.5, 2.95, -16.33], ["Al", -10.82, -1.78, -2.67], ["Al", -11.49, -1.53, -14.01], ["Al", -12.28, 1.14, -10.74], ["Al", -12.51, -1.46, -5.21], ["Al", -9.92, -0.06, -11.17], ["Al", -10.18, -2.68, -6.09], ["Al", -10.19, -0.07, -5.08], ["Al", -9.19, 5.82, -14.28], ["Al", -7.21, 5.01, -12.4], ["Al", -8.21, -1.47, -3.73], ["Al", -6.57, -1.68, -14.32], ["Al", -7.83, 2.29, -11.58], ["Al", -7.95, 0.36, -9.31], ["Al", -8.15, -0.99, -6.8], ["Al", -5.52, -1.09, -9.94], ["Al", -5.84, -2.08, -7.55], ["Al", -5.83, -1.28, -5.03], ["Al", -6.88, 5.27, -15.39], ["Al", -5.23, 3.62, -13.85], ["Al", -3.51, -1.61, -3.51], ["Al", -3.99, -0.97, -15.0], ["Al", -4.46, 1.11, -11.59], ["Al", -3.02, -0.01, -9.28], ["Al", -3.47, -0.93, -6.42], ["Al", -0.96, -0.42, -7.34], ["Al", -1.56, -0.01, -4.59], ["Al", -1.39, -0.69, -1.39], ["Al", -1.65, -4.47, -26.93], ["Al", -15.89, -2.49, -2.38], ["Al", 0.2, 1.6, -14.64], ["Al", -14.58, 1.19, -9.3], ["Al", -0.6, 1.89, -8.65], ["Al", -15.22, -1.05, -4.61], ["Al", -14.32, -0.37, -11.78], ["Al", -14.17, -0.13, -6.93], ["Al", -14.04, -7.64, -18.9], ["Al", -14.31, -8.86, -14.13], ["Al", -15.04, -9.06, -11.54], ["Al", -12.29, 1.02, -3.49], ["Al", -10.77, 3.71, -14.49], ["Al", -11.03, 5.45, -12.33], ["Al", -12.58, 3.08, -8.64], ["Al", -12.18, 1.84, -6.16], ["Al", -10.08, 2.23, -9.44], ["Al", -12.28, -10.22, -15.43], ["Al", -11.72, -8.2, -10.23], ["Al", -8.83, -3.41, -26.36], ["Al", -8.94, 1.58, -7.02], ["Al", -10.07, -7.95, -19.31], ["Al", -10.56, -7.1, -12.35], ["Al", -7.54, 0.91, -4.75], ["Al", -7.91, 3.18, -14.27], ["Al", -9.25, 4.72, -10.41], ["Al", -7.51, 3.19, -8.93], ["Al", -5.49, 3.53, -10.88], ["Al", -7.56, -10.04, -14.05], ["Al", -7.85, -7.94, -12.43], ["Al", -9.36, -3.45, -23.66], ["Al", -8.1, -4.2, -19.74], ["Al", -4.83, -7.25, -17.77], ["Al", -5.24, -8.76, -12.92], ["Al", -4.48, 1.21, -4.82], ["Al", -3.1, 4.93, -15.11], ["Al", -3.41, -5.36, -24.99], ["Al", -5.03, -6.43, -22.91], ["Al", -4.02, -6.6, -20.42], ["Al", -3.07, 2.66, -9.53], ["Al", -4.5, -4.61, -27.41], ["Al", -3.52, -2.56, -24.82], ["Al", -3.52, -4.22, -22.7], ["Al", -3.54, -3.88, -20.1], ["Al", -1.19, -3.94, -24.28], ["Al", -2.64, 1.78, -6.83], ["Al", -2.09, -7.68, -18.95], ["Al", -2.94, 1.15, -2.56], ["Al", -15.21, -4.85, -25.68], ["Al", -0.8, 4.03, -13.72], ["Al", -0.59, 4.06, -10.54], ["Al", -14.69, 2.6, -6.96], ["Al", 0.03, 1.98, -5.95], ["Al", -12.92, 3.93, -11.13], ["Al", -0.6, -9.36, -14.35], ["Al", -15.27, -3.02, -23.61], ["Al", -14.91, -5.62, -22.96], ["Al", -12.3, -9.34, -12.55], ["Ca", -13.5, -6.31, -12.0], ["Ca", -11.88, -6.96, -15.77], ["Ca", -9.97, -6.1, -21.96], ["Ca", -8.76, -5.08, -11.0], ["Ca", -7.95, -6.57, -17.45], ["Ca", -5.86, -1.69, -19.63], ["Ca", -5.19, -5.6, -12.69], ["Ca", -2.11, -8.11, -11.96], ["Ca", -1.1, -5.86, -21.61], ["Ca", -2.9, -6.93, -15.35], ["Ca", -14.06, -2.77, -20.86], ["Ca", -14.53, -1.56, -14.93], ["Ca", -15.75, -3.31, -11.76], ["Ca", -13.05, 1.08, -20.71], ["Ca", -12.79, 1.42, -13.75], ["Ca", -11.21, 0.06, -16.93], ["Ca", -12.03, -2.75, -11.06], ["Ca", -9.23, 0.73, -20.64], ["Ca", -9.19, 0.59, -14.02], ["Ca", -7.19, 0.07, -16.91], ["Ca", -5.54, -4.41, -9.34], ["Ca", -5.24, 3.31, -17.09], ["Ca", -3.38, -1.99, -12.04], ["Ca", -1.69, -1.9, -21.69], ["Ca", -2.94, 1.79, -14.76], ["Ca", -15.08, 1.02, -17.11], ["Ca", -0.78, -3.44, -15.96], ["Ca", -1.29, -3.11, -5.72], ["Ca", -13.83, 5.16, -13.88], ["Ca", -11.12, -0.45, -8.2], ["Ca", -1.06, 1.04, -11.63], ["Ca", -12.34, -4.11, -24.04], ["Ca", -11.03, -4.79, -18.78], ["Ca", -9.32, -9.67, -16.84], ["Ca", -6.97, -7.0, -20.47], ["Ca", -6.31, -3.91, -24.62], ["Ca", -5.54, 1.09, -7.65], ["Ca", -5.79, 0.36, -2.15], ["Ca", -15.66, -9.63, -16.72], ["Ca", -14.33, -4.7, -17.64]]}, "notes_on_the_results": {"doubts": ["In the relaxation up to 95% of a cell's atoms on sites moved by over 0.6 Å, so the lattice has partly rebuilt itself, and the name says only how it began.", "A cell changed its shape by 30%, which a film's surroundings might not allow."]}, "run_times": ["relaxations with the learned potential PET-MAD, and not DFT, 4 runs (200 atoms): 40 to 397 s each on 4 vCPUs (AMD EPYC).", "PBEsol relaxation, in VASP, 4 runs (200 atoms): 1,465 to 3,206 s each on 32 vCPUs (AMD EPYC).", "r²SCAN single point with optical matrix elements, in VASP, 6 runs (200 atoms): 1,131 to 3,367 s each on 32 vCPUs (AMD EPYC, Intel Xeon).", "PBEsol single point with optical matrix elements, in VASP, 6 runs (200 atoms): 689 to 1,932 s each on 32 vCPUs (AMD EPYC).", "LDA single point with optical matrix elements, in VASP, 6 runs (200 atoms): 900 to 1,755 s each on 32 vCPUs (AMD EPYC)."]}